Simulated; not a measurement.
{"formula": "Fe2MnAl", "space_group": "I4mm", "property": "dilute substitutional solute", "of": {"solute": "Zn"}, "method": {"name": "r²SCAN supercell, relaxed in a fixed cell and corrected for its strain", "program": "dft", "known_error": "In pure non-magnetic metals, plain r²SCAN missed 22 measured heats of solution by 0.13 eV on average and up to 0.5, 32 changes of volume by 0.6 Å³ and up to 3.8, with transition metals' the worst, and 18 bindings with a vacancy by 0.07 eV and up to 0.2, and all three heats at saturation were 0.3 to 0.7 eV too high; no compound was checked; no magnet was checked in this functional."}, "notes": ["One atom of Zn took the place of one of Mn or Al or Fe in an antiferromagnetic supercell of 64 atoms that repeats every 10.2 Å, and the atoms were relaxed in the fixed cell. Each of three unlike sites was calculated.", "The remaining notes are on the crystal's structure and ground state.", "r²SCAN puts the magnetic metals Cr, Fe and Co too low in energy beside many of their compounds, so one that has been made can seem unstable, most of all where that element is among its competing phases.", "A non-collinear magnetic order, of which none was calculated, may be lower.", "r²SCAN can give a metal moments that are too large, or that the real one lacks, and can choose the wrong order."], "caution": "The crystal's structure or ground state is in some doubt; see the notes after the results.", "values": {"replaces": "Mn", "heat_of_solution_from_its_element_eV": -0.07, "chemical_potential_of_the_replaced_atom_for_that_heat_from_its_element_eV": -0.05, "heat_of_solution_at_saturation_eV": 0.12, "change_of_volume_Å3_per_solute_atom": 1.4}, "structure": {"cell": {"a": 3.622, "c": 7.718}, "sites": [["Fe", "4b", 0, 0.5, 0], ["Mn", "2a", 0, 0, 0.2472], ["Al", "2a", 0, 0, 0.7485]], "relaxed_in": "r²SCAN", "starting_structure": "a calculated one from the Materials Project"}, "ground_state": {"method": "r²SCAN", "program": "dft", "energy_above_hull_meV_per_atom": 85, "magnetic_order": "antiferromagnetic"}, "notes_on_the_results": {"notes": ["Its heat of solution on Mn is −0.07 eV, counted from hcp Zn (space group P6_3/mmc), so dissolving it gives off heat. By these energies the host lies above a mixture of other phases, and so can't grow in equilibrium. The conditions that those would set stand in for its growth, and of them the one that favours the solute most is taken, with a chemical potential, counted from the element at 0 K, of −0.05 eV for Mn, in equilibrium with solid Mn₃Al from our own calculations and solid MnAl from the Materials Project. The heat would be 0.01 eV on Al and 0.09 eV on Fe, in the growth that favours each. So those differences needn't be site preferences. The Zn prefers the site of Mn to that of Al by 0.11 eV where the host is grown poorest in Mn or Fe, and the site of Mn to that of Al by 0.07 eV where it is poorest in Al. At saturation the heat on Mn is 0.12 eV, with chemical potentials, counted from the elements at 0 K, of −0.19 eV for Zn and −0.05 eV for Mn, in equilibrium with solid Mn₃Al from our own calculations, solid MnAl from the Materials Project and solid Mn₂Zn from our own calculations. That heat depends on how stable solid Mn₃Al and solid Mn₂Zn really are, for which only a predicted structure was used. The higher the heat at saturation, the less dissolves. The host lies 85 meV per atom above its competing phases of other formulas, and is taken as level with them for the chemical potentials, which is a convention: setting them by the host and some of those phases could move a heat by many times that much.", "With the Zn on Mn, relaxing moves the nearest atoms: 4 Al by under 0.01 Å; 8 Fe by 0.01 Å inwards on average. The Zn stays on the site, and as nearest neighbours has 4 Al at 2.56 Å and 8 Fe at 2.64 Å. By the cell's stress and the host's bulk modulus, each atom of Zn would swell the crystal by 1.4 Å³, or 11% of a mean atom's volume. The Zn itself has next to no moment. The cell has a net moment of 3.69 μB.", "On Al the Zn would change the volume by +0.2 Å³, and has 4 Mn at 2.54 Å and 8 Fe at 2.65 Å. On Fe it would change the volume by +3.3 Å³, and has 4 Fe at 2.60 Å, 4 Mn at 2.65 Å and 4 Al at 2.67 Å.", "No site between the atoms was calculated. Each cell was relaxed again after the Zn had been pushed 0.3 Å off its place, so that no symmetry could hold it. That gained no more than 0.02 eV. A lower form may still have been missed. Zero-point motion and the entropy of vibrations are left out.", "The remaining notes are on the crystal's structure and ground state.", "The crystal's structure is within 0.1 Å of space group I4/mmm.", "The crystal's relaxation began in space group Fm-3m with 4 atoms in the primitive cell, and didn't keep that symmetry.", "Another structure of this formula, one from the Materials Project in space group F-43m, lies 71 meV per atom below the crystal."]}, "run_times": {"this_property": ["Choice of a supercell: 3 s on 16 vCPUs (AMD EPYC).", "r²SCAN single point (8 atoms, 1,600 k-points, spin-polarised): 12 s on 16 vCPUs (AMD EPYC).", "r²SCAN single point, 5 runs (spin-polarised): from 12 s (8 atoms, 1,600 k-points) to 4.5 min (64 atoms, 200 k-points) on 16 vCPUs (AMD EPYC), summing to 10 min.", "r²SCAN relaxation in a fixed cell, 9 runs (64 atoms, 3×3×3 k-mesh, spin-polarised): from 66 s (3 steps) to 3.6 min (5 steps) on 16 vCPUs (AMD EPYC), summing to 19 min.", "Together these used 7.8 vCPU-hours.", "Its runs, timed or not, include those on the perfect crystal, but not any shared ones behind its elements' energies and its competing phases."]}}